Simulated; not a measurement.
{"formula": "YNi2Pt3", "space_group": "P6/mmm", "property": "plasma frequency and Fermi velocity", "method": {"name": "r²SCAN", "program": "The DFT code and BoltzTraP2 26.3.1", "known_error": "In our tests on 28 metals, its plasma frequencies missed the measured ones by 13% in the median and were mostly too high, most of all in the magnets Fe and FeSn, at 1.7 and 2.6 times the measured."}, "notes": ["BoltzTraP2 interpolated the bands from 1105 irreducible k-points. The sums over the Fermi surface are at 300 K, without spin–orbit coupling. The plasma frequency is Drude's, unscreened. All electrons are taken to have one mean free path λ, which isn't calculated. Correlations that make electrons heavier are left out."], "caution": "The crystal's structure or ground state is in some doubt; see the notes after the results.", "structure": {"cell": {"a": 5.272, "c": 4.037}, "sites": [["Y", "1a", 0, 0, 0], ["Ni", "2c", "1/3", "2/3", 0], ["Pt", "3g", 0.5, 0, 0.5]], "relaxed_in": "r²SCAN", "starting_structure": "a calculated one from the Open Quantum Materials Database"}, "values": {"plasma_frequency_eV": 4.63, "rms_fermi_velocity_1e5_m_per_s": 3.98, "resistivity_times_mean_free_path_1e-16_ohm_m2": 9.76, "lowest_plasma_frequency_eV": 4.32, "highest_plasma_frequency_eV": 5.18, "resistivity_times_mean_free_path_along_best_axis_1e-16_ohm_m2": 7.34, "resistivity_times_mean_free_path_along_worst_axis_1e-16_ohm_m2": 11.7}, "ground_state": {"method": "r²SCAN", "program": "dft", "energy_above_hull_meV_per_atom": 65, "magnetic_order": "none", "kind_of_order_is_decided_in_this_method": false}, "notes_on_the_results": {"notes": ["The plasma frequency is 4.32 eV in the ab plane and 5.18 along c, with a root mean square of 4.63. On their own k-mesh, these sums have 0.84 states per eV and atom at the Fermi level.", "The resistivity times λ is 11.7 × 10⁻¹⁶ Ω m² in the ab plane and 7.34 along c, with a harmonic mean of 9.76.", "The remaining notes are on the crystal's structure and ground state.", "The magnetic order is undecided, since the lowest states are too close to rank with confidence."]}, "run_times": {"this_property": ["r²SCAN single point with band energies, 5 runs (6 atoms, 640 k-points): from 13 s (bands at 84 k-points) to 27 s (bands at 320 k-points) on 4 vCPUs (AMD EPYC), summing to 1.7 min.", "r²SCAN single point with band energies, 2 runs (6 atoms, 640 k-points): 8 s (bands at 432 k-points) and 9 s (bands at 1,105 k-points) on 16 vCPUs (AMD EPYC).", "BoltzTraP2, band interpolation and Boltzmann transport, 4 runs (6 atoms): from 6 s (8 bands, 189 irreducible k-points) to 15 s (8 bands, 1,105 irreducible k-points) on 4 vCPUs (Intel Xeon), summing to 37 s.", "Together these used 14 vCPU-minutes."]}}